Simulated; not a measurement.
{"formula": "Rb4HgS3", "space_group": "Cc", "property": "electric field gradients and quadrupole couplings", "method": {"name": "r²SCAN+rVV10", "program": "dft", "known_error": "These runs use's own PAW data, which differ from the ground state's."}, "notes": ["The gradients are for atoms at rest. Vzz is the tensor's principal value of largest size. A coupling is the size of eQVzz/h, for the isotope's tabulated quadrupole moment Q (Stone, IAEA, INDC(NDS)-0833, 2021). A site's number counts its element's sites in the structure's order.", "Spin–orbit coupling is left out, which can move the gradients at and beside Hg. In our tests it moved some heavy elements' by next to nothing, and Bi's in Bi₂Se₃ by over half.", "We haven't compared a gradient at Hg with measurement, so the known error doesn't cover it.", "The remaining notes are on the crystal's structure and ground state.", "The gap in r²SCAN+rVV10 is typically 20 to 30% too narrow, by our tests."], "caution": "The crystal's structure or ground state is in some doubt; see the notes after the results.", "structure": {"cell": {"a": 15.016, "b": 8.506, "c": 9.653, "beta": 119.38}, "sites": [["Rb", "4a", 0, 0.2616, 0], ["Rb", "4a", 0.0993, 0.2724, 0.5286], ["Rb", "4a", 0.2908, 0.2363, 0.0215], ["Rb", "4a", 0.3568, 0.3959, 0.6874], ["Hg", "4a", 0.2239, 0.102, 0.3052], ["S", "4a", 0.0722, -0.0427, 0.2836], ["S", "4a", 0.2247, 0.3976, 0.3017], ["S", "4a", 0.3598, 0.0507, 0.7884]], "relaxed_in": "r²SCAN+rVV10", "starting_structure": "a calculated one from the Alexandria database"}, "values": {"sites": {"Rb1": {"Vzz_1e21_V_per_m2": -6.12, "asymmetry": 0.54, "isotope": "87Rb", "quadrupole_coupling_size_MHz": 19.8, "highest_NQR_line_MHz": 10.3}, "Rb2": {"Vzz_1e21_V_per_m2": 4.88, "asymmetry": 0.33, "isotope": "87Rb", "quadrupole_coupling_size_MHz": 15.8, "highest_NQR_line_MHz": 8.03}, "Rb3": {"Vzz_1e21_V_per_m2": 3.24, "asymmetry": 0.47, "isotope": "87Rb", "quadrupole_coupling_size_MHz": 10.5, "highest_NQR_line_MHz": 5.42}, "Rb4": {"Vzz_1e21_V_per_m2": -1.85, "asymmetry": 0.62, "isotope": "87Rb", "quadrupole_coupling_size_MHz": 5.98, "highest_NQR_line_MHz": 3.18}, "Hg": {"Vzz_1e21_V_per_m2": 64.7, "asymmetry": 0.05, "Vzz_axis": "at 87° to its shortest bond (to S)", "isotope": "201Hg", "quadrupole_coupling_size_MHz": 605, "highest_NQR_line_MHz": 303}, "S1": {"Vzz_1e21_V_per_m2": 12.2, "asymmetry": 0.2, "isotope": "33S", "quadrupole_coupling_size_MHz": 20.5, "highest_NQR_line_MHz": 10.3}, "S2": {"Vzz_1e21_V_per_m2": 11.9, "asymmetry": 0.09, "isotope": "33S", "quadrupole_coupling_size_MHz": 19.9, "highest_NQR_line_MHz": 9.96}, "S3": {"Vzz_1e21_V_per_m2": 12.8, "asymmetry": 0.25, "isotope": "33S", "quadrupole_coupling_size_MHz": 21.4, "highest_NQR_line_MHz": 10.8}}}, "ground_state": {"method": "r²SCAN+rVV10", "program": "dft", "energy_above_hull_meV_per_atom": 52, "magnetic_order": "none"}, "notes_on_the_results": {"notes": ["Among the atoms of Hg, Vzz lies along 2 different directions.", "The remaining notes are on the crystal's structure and ground state.", "The crystal's relaxation moved far from the starting structure."]}, "run_times": {"this_property": ["r²SCAN+rVV10 single point with electric field gradients (16 atoms, 96 k-points): 79 s on 4 vCPUs (Intel Xeon)."]}}